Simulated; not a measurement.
{"formula": "La3Zn11", "space_group": "Immm", "property": "Bader charges", "method": {"name": "r²SCAN, with Bader's analysis of the density", "program": "our DFT code", "known_error": "In our tests on over 100 crystals, our DFT code's and VASP's mean charges of an element differed by 0.01 e in the median, and by about 0.3 e at most, in perchlorates, where our DFT code's match a calculation with all the electrons."}, "notes": ["Sites are numbered by element in the order of the structure's list, and are given only where an element's atoms differ by 0.05 e or more.", "A Bader charge is not an oxidation state: in a salt it's usually smaller, and in an alloy it also counts how the atoms share the space.", "Our own script averages the atoms' charges, and gives any maximum of the density on a bond between two like atoms of a non-metal or metalloid to those atoms.", "Electrons between the atoms, as in an electride, count as an atom's unless the density has a maximum there."], "values": {"mean_charges_e": {"La": 1.37, "Zn": -0.37}, "charges_of_unlike_sites_e": {"Zn1": -0.27, "Zn2": -0.19, "Zn3": -0.4, "Zn4": -0.46}, "mean_basin_volumes_Å3": {"La": 22.5, "Zn": 18.4}}, "structure": {"cell": {"a": 4.503, "b": 8.867, "c": 13.509}, "sites": [["La", "2a", 0, 0, 0], ["La", "4i", 0, 0, 0.2963], ["Zn", "2d", 0.5, 0, 0.5], ["Zn", "4h", 0, 0.1829, 0.5], ["Zn", "8l", 0, 0.2823, 0.1382], ["Zn", "8l", 0, 0.358, 0.3443]], "relaxed_in": "r²SCAN", "starting_structure": "a calculated one, made by putting other elements into a structure from the Materials Project or the Crystallography Open Database and relaxing it with the learned potential PET-OMat"}, "ground_state": {"method": "r²SCAN", "program": "our DFT code", "energy_above_hull_meV_per_atom": 24, "magnetic_order": "none"}, "run_times": {"this_property": ["Our DFT code, r²SCAN single point with Bader charges (14 atoms, 324 k-points): 17 s on 16 vCPUs (AMD EPYC)."]}}